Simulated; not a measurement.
{"formula": "BaPdTeO6", "space_group": "P312", "property": "point defect", "of": {"defect": "F on O's site"}, "method": {"name": "r²SCAN supercell at one k-point, searched from several starting structures in PBEsol, corrected for its size, and set against HSE06's band edges", "program": "VASP 6.6.1, with our DFT code for the band edges and the permittivity, and pydefect 0.10.1 for the correction"}, "notes": ["Charges from +1 to −1 were calculated, in a supercell of 72 atoms whose images lie 10.4 Å apart. There, at one mean-value k-point, away from Γ, VASP relaxed eleven defect structures with PBEsol, and then, with r²SCAN, the best at each charge that the defect held. A relaxation stops, often at its first step in the second functional, once it is predicted to gain under 4 meV more in the first or 8 meV in the second, and that gain is counted. One that runs out of steps may have up to 50 meV left. The size correction (after Kumagai and Oba) uses a static permittivity of 7.7 to 11.4 by axis.", "The remaining notes are on the crystal's structure and ground state.", "In our tests on compounds of Rh, Ir, Pd, Pt or Au with oxygen or a halogen, the gap in r²SCAN was typically 30 to 50% narrower than HSE06's, which may itself be too wide."], "caution": "Some of these results are doubtful; see the notes after them.", "values": {"host_band_gap_eV": 3.32, "stable_charges": [1, 0, -1], "transition_levels": [{"charges": "+1/0", "above_valence_band_eV": 1.82, "below_conduction_band_eV": 1.5}, {"charges": "0/-1", "above_valence_band_eV": 2.95, "below_conduction_band_eV": 0.37}], "formation_energy_with_fermi_level_at_valence_band_top_eV": {"+1": -0.79, "0": 1.03, "-1": 3.98}, "formation_energy_with_fermi_level_in_mid_gap_eV": 0.87, "growth_for_these_energies": {"chemical_potentials_from_elements_at_0_K_eV": {"F": -2.89, "O": -0.74}, "in_equilibrium_with": ["solid BaTeO₄ from the Materials Project", "solid BaF₂ from the Materials Project", "solid PdO from the Materials Project", "solid BaTe₂O₆ from the Materials Project"]}, "unpaired_electrons": {"+1": 0, "0": 1, "-1": 0}, "capture_of_a_carrier": {"charge_before": 0, "captures": "hole", "zero_phonon_line_eV": 1.82, "relaxation_energy_eV": 0.96, "mean_phonon_energy_meV": 36, "huang_rhys_factor": 26.5, "classical_barrier_to_nonradiative_capture_eV": 0.19, "emission_peak_if_radiative_eV": 0.86, "emission_width_at_300_K_eV": 0.56}}, "structure": {"cell": {"a": 5.22, "c": 5.841}, "sites": [["Ba", "1a", 0, 0, 0], ["Pd", "1d", "1/3", "2/3", 0.5], ["Te", "1f", "2/3", "1/3", 0.5], ["O", "6l", 0.3798, 0.0095, 0.6873]], "relaxed_in": "r²SCAN", "starting_structure": "a calculated one from the Alexandria database"}, "ground_state": {"method": "r²SCAN", "program": "our DFT code", "energy_above_hull_meV_per_atom": 0, "magnetic_order": "none"}, "notes_on_the_results": {"notes": ["Aligned by the mean electrostatic potential, HSE06's valence-band top lies 0.96 eV below r²SCAN's, and its conduction-band bottom 0.40 eV above r²SCAN's, whose gap is 1.97 eV with the supercell's settings. These values leave out spin–orbit coupling, which narrows the ground state's gap by 0.05 eV. Unless it is said below, a deep level stays put while those edges move, so its depth changes by that edge's shift.", "At a charge of +1, it has 1 Pd at 2.11 Å, 1 Te at 2.11 Å, 1 O at 2.56 Å and 1 Ba at 2.74 Å, where O had 1 Te at 1.94 Å, 1 Pd at 2.01 Å, 1 O at 2.55 Å and 1 Ba at 2.68 Å. At a charge of 0, with one unpaired electron and 63% of the atoms' spin on one Pd, it has 1 Te at 2.01 Å, 1 Pd at 2.47 Å and 1 Ba at 2.68 Å, where O had 1 Te at 1.94 Å, 1 Pd at 2.01 Å and 1 Ba at 2.68 Å, and lies 0.4 Å off the site. At a charge of −1, it has 1 Te at 2.00 Å and 1 Ba at 2.64 Å, where O had 1 Te at 1.94 Å, 1 Pd at 2.01 Å and 1 Ba at 2.68 Å (of which 1 Pd is now 2.67 Å away), and lies 0.7 Å off the site, and one O atom has moved 0.8 Å away from the defect's site.", "By these energies the crystal can't form from O₂ at 1000 K and 1 bar (−1.10 eV for O), so the growth that needs the least of that gas is taken, whether or not it is the best.", "At a charge of 0 the defect can capture a hole from the valence-band top, which frees 1.82 eV. The atoms then move, by 3.7 amu^½ Å in mass-weighted distance, and give 0.96 eV to phonons, so the emission peaks at 0.86 eV. Of that relaxation, 0.18 eV is the correction for the cell's size, mostly for the ions' polarisation beyond it. The motion and its forces are only those within the cell. By the forces that set off that motion, the phonons' mean energy is 36 meV, and so the Huang–Rhys factor is 27. That makes the band 0.44 eV wide at half its height in the cold, and 0.56 eV at 300 K. The two states' parabolas cross 0.19 eV up, which is the classical barrier to capture without light. Any error in HSE06's gap passes into these energies. Stiff modes rule the phonons' mean energy, so the Huang–Rhys factor is a lower bound. The hole is taken from its band's edge, though by this method it first traps itself in this crystal, by 0.37 eV, which would lower the zero-phonon line by as much. In our tests in GaN, this method's emission peaks were 0.15 to 0.9 eV too low.", "With the Fermi level less than 0.79 eV above the valence-band top its energy is below zero, so it would form until it had pushed the Fermi level back.", "The level (0/−1) lies inside r²SCAN's own conduction band, and would leave the gap if it moved with that edge to HSE06's. By this method, the last electron at a charge of −1 is bound hardly more deeply, if at all, than one that traps itself in the perfect crystal, which gains 0.69 eV with its self-interaction avoided. So it may belong or pass to the host, and that charge may not be stable. Only the nearest neighbours are listed, so longer bonds may be left out. In such a compound of Pd, HSE06's gap may be too wide as well as too narrow, and the levels' depths err with it. The edges' error also passes into the formation energies of charged states, and of those with a shallow or localised carrier."], "on_the_method": {"known_error": "Twenty donors' levels were 0.15 eV from measured ones on average, but the seven deeper than 0.1 eV were 0.4 off and the worst 1.4; formation energies were 0.5 eV off for Schottky and Frenkel pairs, nearly all in halides, and a like calculation of neutral oxygen vacancies was 0.8 eV off."}}, "run_times": {"this_property": ["Our DFT code, r²SCAN single point (9 atoms, 81 k-points): 12 s on 4 vCPUs (Intel Xeon).", "Our DFT code, HSE06 single point with band energies (9 atoms, 81 k-points, bands at 1 k-point): 19 s on 16 vCPUs (AMD EPYC).", "Our DFT code, r²SCAN single point with band energies (9 atoms, 180 k-points, bands at 4 k-points): 16 s on 4 vCPUs (Intel Xeon).", "Our DFT code, r²SCAN DFPT Γ-point phonons, permittivity and Born charges with their ground state (9 atoms, 5×5×5 k-mesh, further k-points of its own for the field's response): 25 s on 16 vCPUs (AMD EPYC).", "pydefect, finite-size charge corrections, 12 runs: 2 s each on 4 vCPUs (Intel Xeon), summing to 24 s.", "Its runs, timed or not, include those on the perfect crystal, and any on an element, but not those behind its hull of competing phases."]}}